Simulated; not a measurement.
{"formula": "LaOs4P12", "space_group": "Im-3", "property": "relaxed structure and formation energy", "method": {"name": "r²SCAN", "program": "our DFT code", "known_error": "On compounds other than oxides and halides in our tests, it missed measured formation enthalpies by 0.06 eV per atom and volumes by 1.6% on average. Its competing phases and elements may have used one too. Put on one zero, their energies agreed within 0.13 meV per atom in nine of ten, but about one magnetic run in fifty ended in another state."}, "notes": ["A learned potential took the relaxation's first steps, and DFT finished it. No distortion of lower symmetry was looked for, except any that an order of spins or orbitals brings, so the crystal may be unstable against one.", "The values with spin–orbit coupling rest on a further run, with no atom moved. All the others leave it out. In our tests on six compounds, our DFT code and VASP differed by 0.01 eV per atom on average in the coupling's effect on the formation energy.", "The hull is built from a list of measured and predicted phases of these elements, in the same method. Most of those were relaxed by a learned potential and then loosely by DFT, which in a few left the potential's cell as it was.", "In our tests the cohesive energies of 22 transition metals missed by 0.4 eV per atom on average, and a compound carries its elements' errors in proportion.", "The states at the Fermi level are averaged over about 0.1 eV.", "The formation energy is relative to double hcp La, hcp Os and black P (measured enthalpies usually start from red P or else from white P, which lies higher).", "Our list of phases has no other structure of this formula, so none was compared."], "structure": {"cell": {"a": 8.111}, "sites": [["La", "2a", 0, 0, 0], ["Os", "8c", 0.25, 0.25, 0.25], ["P", "24g", 0, 0.1437, 0.3574]], "relaxed_in": "r²SCAN", "before_relaxation": {"source": "a calculated one from the Materials Project", "space_group": "Im-3", "cell": {"a": 8.105}, "sites": [["La", "2a", 0, 0, 0], ["Os", "8c", 0.25, 0.25, 0.25], ["P", "24g", 0, 0.1435, 0.3577]]}}, "values": {"formation_energy_eV_per_atom": -0.711, "energy_above_hull_meV_per_atom": 0, "cohesive_energy_eV_per_atom": 5.24, "band_gap_eV": 0.0, "states_at_fermi_level_per_eV_per_atom": 0.3, "unenhanced_sommerfeld_coefficient_mJ_per_K2_per_mol_of_atoms": 0.7, "density_g_per_cm3": 7.91, "volume_Å3_per_atom": 15.69, "magnetic_order": "none", "formation_energy_with_spin_orbit_eV_per_atom": -0.701, "band_gap_with_spin_orbit_eV": 0.0, "states_at_fermi_level_with_spin_orbit_per_eV_per_atom": 0.35, "dimensions_of_bonding": 3, "is_polar": false, "nearest_neighbours_Å": {"P–P": 2.31, "Os–P": 2.37, "La–P": 3.12}, "neighbours": {"La": "12 P at 3.12 Å and 8 Os at 3.51 Å", "Os": "6 P at 2.37 Å and 2 La at 3.51 Å [OsP₆ octahedron, angles 82 to 98°]", "P": "2 P at 2.31 and 2.33 Å, 2 Os at 2.37 Å and 1 La at 3.12 Å"}, "lowest_mixture_of_other_formulas": [{"formula": "OsP3", "space_group": "P-1", "share_of_atoms": 0.706, "formation_energy_eV_per_atom": -0.538, "structure_is_by_analogy": true}, {"formula": "OsP2", "space_group": "Pnnm", "share_of_atoms": 0.176, "formation_energy_eV_per_atom": -0.607, "structure_is_from": "the Materials Project"}, {"formula": "LaP", "space_group": "Fm-3m", "share_of_atoms": 0.118, "formation_energy_eV_per_atom": -1.823, "structure_is_from": "the Materials Project"}], "energy_above_that_mixture_meV_per_atom": -10}, "measured": ["The measured bulk modulus is 190 GPa, from compression (quoted by Hayashi et al., Photon Factory Activity Report, 2008).", "The measured Debye temperature is 482 K, from the heat capacity's T³ term, on a polycrystal (Matsuhira et al., Journal of the Physical Society of Japan, 2009).", "The measured superconducting critical temperature is 1.8 K (quoted by Kawamura et al., 2018).", "The measured Sommerfeld coefficient is 20 mJ/K² per mole of formula units, at low temperatures, from the heat capacity, on a polycrystal (Matsuhira et al., Journal of the Physical Society of Japan, 2009).", "Measured: Sommerfeld coefficient 1.18 mJ/(K² mol of atoms) (at low temperatures, from the heat capacity, on a polycrystal).", "Measured: band gap 0 eV (filled skutterudite, a metal, no gap)."], "notes_on_the_results": {"notes": ["The relaxed crystal is itself among the listed phases, one from the Materials Project, and the Materials Project or the COD lists a sample in its space group.", "No moments survive from a start with parallel spins.", "Its Fermi level lies about 1.2 eV below a gap of about 0.3 eV, with 1 hole between them for every 17 atoms."]}, "run_times": {"relaxation_and_ground_state": ["Our DFT code, r²SCAN single point, 4 runs (17 atoms): from 8 s (5×5×5 k-mesh, light settings) to 16 s (32 k-points, spin-polarised) on 4 vCPUs (AMD EPYC), summing to 50 s.", "Our DFT code, r²SCAN relaxation (17 atoms, 6×6×6 k-mesh, 5 steps): 8 s on 16 vCPUs (AMD EPYC).", "Our DFT code, r²SCAN single point with band energies (17 atoms, 6×6×6 k-mesh, bands at 57 k-points): 13 s on 16 vCPUs (AMD EPYC).", "Our DFT code, r²SCAN single point with density of states (17 atoms, 4×4×4 k-mesh, 8×8×8 k-mesh for the density of states): 15 s on 4 vCPUs (AMD EPYC).", "Our DFT code, r²SCAN+SOC single point with density of states (17 atoms, 4×4×4 k-mesh, 8×8×8 k-mesh for the density of states): 18 s on 16 vCPUs (AMD EPYC).", "Together these used 15 vCPU-minutes."]}}